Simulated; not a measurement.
{"fragment": "Al(N(CH3)2)2(Me-amd)", "formula": "AlC8H21N4", "abbreviations": {"Me-amd": "N,N'-dimethylacetamidinate, C4H9N2"}, "face": "Ni₂Al₃(10-11)", "about": "Part of a network of reactions for the thermal atomic layer deposition of Ni2Al3 on itself. The slab was cut from the crystal at rev-vdW-DF2's lattice (a = 4.023, c = 4.895 Å), and is 8.5 Å thick, with its lowest 56% of atoms held and Al outermost. In rev-vdW-DF2 it had the lowest surface energy of 27 endings of 9 low-index faces that aren't polar, each in its smallest cell, at chemical potentials midway between those of the film's equilibria with its two neighbouring solids. In rev-vdW-DF2's tests of this slab with Cl, CO and an adatom, a finer k-mesh than the energies' moved an energy of adsorption by up to 0.01 eV (0.9%), a wider cell (where the site was the same) by 0.01 eV (0.9%), and more held layers by 0.04 eV (2.9%), where the percentages are of those energies' mean size.", "method": "Plane-wave PAW DFT. rev-vdW-DF2 made the structures and vibrations, from starts that learned potentials proposed, and r²SCAN+rVV10, optB88-vdW and RPBE are single points on those structures. optB88-vdW is close kin to rev-vdW-DF2, so their agreement shows little, and RPBE has no dispersion, so it binds large fragments too weakly. A star marks what is adsorbed. Each fragment is alone in its cell on a clean face, where a film that grows is crowded and rough. Energies are electronic, with no zero-point energy unless they say so. The slab is Al96Ni48, with its lowest 80 atoms held, in a cell of 1.93 nm² by 27.5 Å, with a dipole correction. Its k-mesh is 2×2 shifted for structures and 3×3 for energies, which are extrapolated from a Gaussian smearing of 0.2 eV. Each energy had a search for lower electronic states. rev-vdW-DF2's also tested for a magnet, and the other methods have spin only where it found one. Free molecules and solids were relaxed in rev-vdW-DF2 too, in cells and meshes of their own, and each method has one cutoff for them and the slab. Atoms count as bonded within 1.22 times the sum of their covalent radii plus 0.1 Å, and hollows of different stacking aren't told apart. Wavenumbers are with the slab held still, so by the reduced mass the stretch of a bond to one of its atoms is too low, by up to about half where that atom is much the lighter.", "search": "The learned potential PET-MAD relaxed 112 starts, which were made by docking it at random sites. It then tried 96 changes to the lowest. Another learned potential relaxed 144 more starts. DFT relaxed 5 of the proposed structures. Its state came from none of those searches' starts, but from a second search or a saddle's descent.", "known_errors": ["Against 9 binding energies of H, O and small molecules on Ru, Rh and Ir, derived from measurements, the mean absolute error was 0.33 eV (29% of the mean size) in rev-vdW-DF2, 0.49 (43%) in r²SCAN+rVV10, 0.33 (29%) in optB88-vdW and 0.29 (25%) in RPBE. In rev-vdW-DF2, all of them were too strong. RPBE's error is mostly that of NH₃ and two alkanes, which it binds too weakly or not at all. In rev-vdW-DF2, 7 differences between them of over 0.2 eV (0.61 on average) were 25% off, and 100% had the right sign. So rev-vdW-DF2 missed our pass mark (0.2 eV and 25%, with differences under 50% off and 85% right in sign). Trends between faces are barely tested. No measured case had a halogen, a precursor or a large ligand, or was on Mo or a compound.", "In all 26 whole reactions that were checked against tabulated enthalpies (of metal halides, carbonyls and RuO₄), all four methods put the way from the gaseous precursor to the film too far uphill, by a mean 1.6 to 1.9 eV a molecule (47% to 57% of the mean size). Their spread doesn't show this error, and how it's shared among the steps is unknown.", "A random 75 early fragments were searched again, about three times as hard and from another seed. In rev-vdW-DF2 that found a state over 0.1 eV lower (3% of a mean formation energy) in 6 of them, by at most 0.8 eV. The larger ones among them had had about 50 to 65 starts on PET-MAD, where later ones have 112."], "first_starts_that_became_something_else_on_PET-MAD": {"Al(N(CH3)2)(Me-amd)* + N(CH3)2*": 4}, "adsorption_energy_eV": {"reaction": "Al(N(CH3)2)2(Me-amd)(g) → Al(N(CH3)2)2(Me-amd)*", "rev-vdW-DF2": -3.2, "r²SCAN+rVV10": -3.42, "optB88-vdW": -3.33, "RPBE": -0.77, "range": "2.65 eV, 99% of their mean size (0.22 eV without RPBE)", "signs": "agree"}, "formation_energy_eV": {"reaction": "Al(solid) + 8 CH4(g) + 4 NH3(g) → Al(N(CH3)2)2(Me-amd)* + 11.5 H2(g)", "rev-vdW-DF2": 3.51, "r²SCAN+rVV10": 4.34, "optB88-vdW": 2.97, "RPBE": 7.96, "range": "4.99 eV, 106% of their mean size (1.37 eV without RPBE)", "signs": "agree"}, "desorption": {"about": "Whole, by detailed balance with an ideal gas, assuming that every collision sticks with no barrier, on 15 sites a nm². It may react sooner. The adsorbate's atoms vibrate harmonically on a rigid slab, with imaginary modes and those under 50 cm⁻¹ raised to that, which understates the entropy of what is loosely bound.", "°C": [200, 300, 400], "rev-vdW-DF2_zero_point_change_on_adsorbing_eV": 0.05, "free_energy_of_adsorption_at_10_Pa_eV": {"rev-vdW-DF2": [-1.33, -0.94, -0.56], "r²SCAN+rVV10": [-1.55, -1.16, -0.78], "optB88-vdW": [-1.47, -1.08, -0.69]}, "log10_rate_constant_per_s": {"rev-vdW-DF2": [-10.4, -4.6, -0.5], "r²SCAN+rVV10": [-12.8, -6.5, -2.2], "optB88-vdW": [-11.8, -5.8, -1.5], "range": [2.4, 1.9, 1.7]}, "unbound_at_this_structure_or_too_weakly_bound_for_a_rate_in": ["RPBE"]}, "in_rev-vdW-DF2": {"bonded": "Al to 3 Al; N to 1 Al (×2); C to 1 Al; N to 2 Al", "bonds_to_the_slab_Å": {"Al1–Al(s)": [2.56, 2.98, 3.1], "N15–Al(s)": [2.02], "N24–Al(s)": [2.02], "C25–Al(s)": [2.1], "N30–Al(s)": [2.0, 2.02]}, "own_bonds_Å": {"Al1–N6": 1.82, "C2–N6": 1.45, "N6–C7": 1.45, "Al1–N15": 2.04, "C11–N15": 1.48, "N15–C16": 1.49, "Al1–N24": 2.01, "C20–N24": 1.49, "N24–C25": 1.5, "C25–C26": 1.53, "C25–N30": 1.52, "N30–C31": 1.5}, "bader_charge_e": "not given, as its basins were doubtful", "work_function_eV": {"clean": 3.88, "with_it": 3.52}, "largest_move_of_a_slab_atom_Å": 0.35, "wavenumbers_cm-1": "44 56 64 90 105 123 151 158 173 185 205 213 219 228 234 243 250 257 267 273 287 290 302 322 325 347 355 360 377 421 433 473 485 529 563 613 686 750 778 869 946 964 971 1002 1035 1051 1056 1060 1068 1079 1079 1092 1098 1123 1123 1129 1155 1165 1189 1251 1348 1371 1379 1388 1392 1402 1412 1415 1417 1419 1421 1423 1424 1425 1439 1446 1447 1451 1455 1466 1469 2808 2814 2832 2845 2879 2884 2895 2914 2920 2938 2956 2959 2965 2968 2970 2972 2983 2997 3012 3013 3086", "poses_and_their_eV_above_it_on_the_structures_mesh": [["Al to 3 Al; N to 1 Al (×2); C to 1 Al; N to 2 Al", 0.0], ["Al to 4 Al; N to 1 Al (×2); N to 2 Al; C to 1 Al", 0.18], ["N to 1 Al (×3); C to 1 Al", 0.23], ["Al to 4 Al; N to 1 Al (×2)", 0.3], ["Al to 3 Al; N to 1 Al (×3)", 0.51]], "structure_Å": "Al1 0.00 0.00 2.34; C2 -1.40 -1.60 4.26; H3 -2.32 -1.34 4.83; H4 -0.86 -2.37 4.85; H5 -1.72 -2.07 3.31; N6 -0.59 -0.43 4.00; C7 -0.18 0.23 5.22; H8 -1.05 0.57 5.83; H9 0.41 -0.44 5.89; H10 0.44 1.11 5.02; C11 3.08 0.20 2.90; H12 2.86 0.37 3.97; H13 3.29 1.17 2.42; H14 4.01 -0.40 2.84; N15 1.97 -0.51 2.23; C16 1.93 -1.86 2.86; H17 1.09 -2.45 2.46; H18 2.87 -2.40 2.66; H19 1.79 -1.77 3.95; C20 -1.67 2.26 2.86; H21 -2.34 1.40 2.98; H22 -1.29 2.53 3.86; H23 -2.26 3.09 2.45; N24 -0.57 1.89 1.93; C25 0.50 2.93 1.75; C26 1.35 3.10 3.01; H27 1.79 2.14 3.30; H28 2.17 3.81 2.83; H29 0.77 3.46 3.87; N30 -0.08 4.29 1.37; C31 -0.40 5.21 2.50; H32 0.51 5.55 3.03; H33 -1.09 4.76 3.23; H34 -0.89 6.11 2.09; Al(s) -1.21 1.50 0.05; Al(s) 2.20 -0.59 0.23; Al(s) -0.66 -1.16 0.15; Al(s) 1.54 2.32 0.02; Al(s) 1.14 5.15 0.01; Al(s) -1.49 4.39 -0.05"}, "run_times": ["a search for a fragment's poses with the learned potential PET-MAD (178 atoms): 2,114 s on 16 vCPUs (Intel Xeon).", "relaxations with a learned potential, and not DFT (178 atoms): 36 s on one shared H100.", "rev-vdW-DF2 relaxation of a slab, 6 runs (144 to 178 atoms): 128 to 1,382 s each on 16 vCPUs (AMD EPYC, Intel Xeon).", "rev-vdW-DF2 single point on a slab, with a search for lower electronic states, 2 runs (144 atoms): 99 to 707 s each on 16 vCPUs (AMD EPYC, Intel Xeon).", "r²SCAN+rVV10 single point on a slab, with a search for lower electronic states, 2 runs (144 to 178 atoms): 380 to 1,084 s each on 16 vCPUs (Intel Xeon).", "optB88-vdW single point on a slab, with a search for lower electronic states, 2 runs (144 to 178 atoms): 102 to 139 s each on 16 vCPUs (AMD EPYC).", "RPBE single point on a slab, with a search for lower electronic states, 2 runs (144 to 178 atoms): 76 to 236 s each on 16 vCPUs (AMD EPYC, Intel Xeon).", "a run of the DFT code that needed more memory (178 atoms): 702 s on 16 vCPUs (Intel Xeon).", "rev-vdW-DF2 single point on a slab, with a search for lower electronic states (178 atoms): 407 s on 32 vCPUs (Intel Xeon).", "rev-vdW-DF2 force constants of an adsorbate by finite differences in the DFT code, 6 runs (178 atoms): 968 to 1,423 s each on 16 vCPUs (AMD EPYC)."]}